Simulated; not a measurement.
{"formula": "Mo2N", "space_group": "I4_1/amd", "property": "relaxed structure and ground state", "method": {"name": "MS2", "program": "VASP 6.6.1", "in_general": "The crystal is relaxed with density functional theory in VASP, a plane-wave PAW code, using MS2, a meta-GGA functional, with spin. DFT starts from a learned potential's guess (PET-MAD or PET-OMat) where that lies near the starting structure, and from the starting structure too where the guess goes far. A few collinear magnetic orders are tried wherever a moment survives, and the relaxation keeps the starting symmetry unless such an order lowers it. All this is at 0 K, for perfectly ordered crystals, without zero-point energy, spin–orbit coupling, a Hubbard U or long-range dispersion forces. VASP gives the energies, forces and stresses, and our own optimiser moves the atoms and the cell, with the stress corrected for the finite cutoff. In our tests, runs on one structure settled in states up to 0.17 eV per atom apart, and volumes were up to 8% too small."}, "values": {"volume_Å3_per_atom": 11.85, "density_g_per_cm3": 9.62, "formation_energy_eV_per_atom": -0.278, "band_gap_eV": 0.0, "magnetic_order": "none"}, "structure": {"origin_choice": 2, "cell": {"a": 4.235, "c": 7.929}, "sites": [["Mo", "8e", 0, 0.25, 0.1384], ["N", "4a", 0, 0.75, 0.125]], "relaxed_in": "MS2", "starting_structure": "a measured one from the Crystallography Open Database", "before_relaxation": {"space_group": "I4_1/amd", "origin_choice": 2, "cell": {"a": 4.2, "c": 8}, "sites": [["Mo", "8e", 0, 0.25, 0.133], ["N", "4a", 0, 0.75, 0.125]]}}, "measured": ["Measured at an unlisted temperature: a = 4.200 Å and c = 8.000 Å (Monatshefte für Chemie 101, 127, 1970; COD 1541975). The relaxed volume is 0.8% larger. In the measured cell, the relaxed fractional coordinates put every atom within 0.05 Å of its measured place."], "notes_on_the_results": {"notes": ["Relaxed Mo₂N: space group I4_1/amd, 6 atoms in the primitive cell, 11.85 Å³ per atom, 9.62 g/cm³", "Neighbours: Mo has 3 N (1 at 2.09 and 2 at 2.12 Å) and 12 Mo at 2.76 to 3.05 Å. N has 6 Mo (2 at 2.09 and 4 at 2.12 Å) [NMo₆ octahedron].", "Formation energy: −0.278 eV per atom, from bcc Mo (space group Im-3m) and N₂ molecules.", "Magnetism: no moments. No lower state came from starting with parallel spins.", "Band gap (MS2): none, so it is a metal. The density of states at the Fermi level, averaged over about 0.1 eV, is 0.69 per eV per atom."]}, "run_times": {"this_calculation": ["VASP, MS2 single point, 4 runs (6 atoms): from 44 s (75 k-points, spin-polarised, light settings) to 2.7 min (400 k-points, spin-polarised, light settings) on 4 vCPUs (AMD EPYC), summing to 6.2 min.", "The learned potential PET-OMat, finite-difference Hessian to precondition DFT's relaxation, 2 runs (6 atoms): 7 to 8 s each on 4 vCPUs (AMD EPYC).", "VASP, MS2 relaxation (6 atoms, 245 k-points, 4 steps): 3.1 min on 4 vCPUs (AMD EPYC).", "VASP, MS2 relaxation (6 atoms, 800 k-points, 4 steps): 3.1 min on 16 vCPUs (AMD EPYC).", "VASP, MS2 single point with band energies (6 atoms, 600 k-points, bands at 153 k-points): 5.5 min on 4 vCPUs (AMD EPYC).", "Together these used 1.8 vCPU-hours."]}}